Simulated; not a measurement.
{"formula": "Cu2Ag3In4", "space_group": "C2/m", "property": "Bader charges", "method": {"name": "r²SCAN, with Bader's analysis of the density", "program": "our DFT code", "known_error": "In our tests on over 100 crystals, our DFT code's and VASP's mean charges of an element differed by 0.01 e in the median, and by about 0.3 e at most, in perchlorates, where our DFT code's match a calculation with all the electrons."}, "notes": ["Sites are numbered by element in the order of the structure's list, and are given only where an element's atoms differ by 0.05 e or more.", "A Bader charge is not an oxidation state: in a salt it's usually smaller, and in an alloy it also counts how the atoms share the space.", "Our own script averages the atoms' charges, and gives any maximum of the density on a bond between two like atoms of a non-metal or metalloid to those atoms.", "Electrons between the atoms, as in an electride, count as an atom's unless the density has a maximum there."], "structure": {"cell": {"a": 13.464, "b": 4.361, "c": 6.835, "beta": 118.07}, "sites": [["Cu", "4i", 0.3767, 0, 0.9816], ["Ag", "2a", 0, 0, 0], ["Ag", "4i", 0.0991, 0, 0.7046], ["In", "4i", 0.2415, 0, 0.1918], ["In", "4i", 0.4258, 0, 0.6418]], "relaxed_in": "r²SCAN", "starting_structure": "a calculated one from the Alexandria database"}, "values": {"mean_charges_e": {"Cu": -0.23, "Ag": -0.23, "In": 0.29}, "charges_of_unlike_sites_e": {"In1": 0.26, "In2": 0.31}, "mean_basin_volumes_Å3": {"Cu": 14.8, "Ag": 19.6, "In": 22.2}}, "ground_state": {"method": "r²SCAN", "program": "our DFT code", "energy_above_hull_meV_per_atom": 93, "magnetic_order": "none"}, "run_times": {"this_property": ["Our DFT code, r²SCAN single point with Bader charges (9 atoms, 560 k-points): 28 s on 16 vCPUs (Intel Xeon)."]}}